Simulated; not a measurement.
{"formula": "Mg3NF3", "space_group": "Pm-3m", "property": "Raman spectrum", "method": {"name": "harmonic modes at Γ, from force constants and Born charges by perturbation theory in r²SCAN", "program": "The DFT code, with our own scripts for the modes and their symmetries", "known_error": "In our tests on 40 insulators, half of 110 measured Raman lines were met within 1.4%, and nine in ten within 7%."}, "notes": ["The remaining notes are on the crystal's structure and ground state.", "The gap in r²SCAN is typically 20 to 30% too narrow, by our tests."], "structure": {"cell": {"a": 4.205}, "sites": [["Mg", "3c", 0, 0.5, 0.5], ["N", "1b", 0.5, 0.5, 0.5], ["F", "3d", 0.5, 0, 0]], "relaxed_in": "r²SCAN", "starting_structure": "a measured one from the Crystallography Open Database"}, "values": {"lines_allowed_by_symmetry": 0, "strongest_line_cm-1": null, "strongest_line_percent_of_area": null, "strongest_line_efficiency_1e-9_per_cm_per_sr": 0, "total_efficiency_1e-9_per_cm_per_sr": 0, "lines": [], "optical_modes_by_where_symmetry_allows_them": {"infrared": "4T1u", "neither Raman nor infrared": "2T2u"}, "mean_electronic_permittivity": 2.63}, "ground_state": {"method": "r²SCAN", "program": "dft", "energy_above_hull_meV_per_atom": 0, "magnetic_order": "none"}, "notes_on_the_results": {"notes": ["There is no first-order Raman line. Weaker scattering by pairs of phonons isn't calculated.", "A separate calculation of its harmonic spectrum, by frozen waves, found no imaginary mode at its own wavevectors."]}, "run_times": {"this_property": ["r²SCAN DFPT Γ-point phonons, permittivity and Born charges with their ground state (7 atoms, 128 k-points, further k-points of its own for the field's response): 21 s on 4 vCPUs (AMD EPYC)."]}}